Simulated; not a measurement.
{"formula": "CsTl2AgCl4", "space_group": "Cmcm", "property": "orbital make-up of the electronic states", "method": {"name": "r²SCAN+rVV10, with Löwdin's projections of the states", "program": "our DFT code", "known_error": "In our tests on 61 crystals, our DFT code and VASP agreed within 0.05 eV on a centre and 1 point on a share nine times in ten, but another choice of orbitals often changes a share by 10 to 60% of itself, and typically moves a centre by 0.1 eV, or by 0.3 for an early metal's d and 0.7 for a metal's p."}, "notes": ["Our DFT code projects the states on free atoms' orbitals, made orthogonal by Löwdin's method, and our own script averages over energy, so counts and shares are approximate.", "A shell's centre is the mean energy of the middle 80% of its filled states, over all its element's atoms, and its marks are the means around their 10% and 90% points. Its count includes its share of the bonds, so a formally empty shell has one too.", "Energies are from the valence-band top, and states are counted down to −12 eV, or −17 for Cs 5p, Tl 6s, Tl 6p and Cl 3p. A shell may have gaps between its marks, so its centre is a mean and needn't be a level. Weight in a distant band can pull a mark far out, and the centre too.", "The shares of the highest filled and the lowest empty state are means over any states that are degenerate with them. Those within 0.3 eV can differ, since a flatter band nearby can outweigh that state.", "The empty d shell of Cs isn't projected on, so the other atoms' shares take in part of that weight.", "These states are calculated without spin–orbit coupling, which would split Cs 5p and Tl 6p.", "The remaining notes are on the crystal's structure and ground state.", "r²SCAN+rVV10 puts Cu's and Ag's filled d levels too high, so such a compound's gap is typically 1 to 2 eV too narrow, and can close."], "caution": "Some of these results are doubtful; see the notes after them.", "structure": {"cell": {"a": 4.392, "b": 15.262, "c": 15.427}, "sites": [["Cs", "4c", 0, 0.1063, 0.25], ["Tl", "8f", 0, 0.3672, 0.0507], ["Ag", "4c", 0, 0.8403, 0.25], ["Cl", "4a", 0, 0, 0], ["Cl", "4c", 0, 0.4314, 0.25], ["Cl", "8f", 0, 0.2723, 0.6252]], "relaxed_in": "r²SCAN+rVV10", "starting_structure": "a calculated one from the Alexandria database"}, "values": {"filled_shells": {"Cs 5p": {"electrons_per_atom": 6.0, "centre_eV": -7.34, "lower_mark_eV": -7.5, "upper_mark_eV": -7.0}, "Tl 6s": {"electrons_per_atom": 1.9, "centre_eV": -3.4, "lower_mark_eV": -4.9, "upper_mark_eV": -0.4}, "Tl 6p": {"electrons_per_atom": 0.8, "centre_eV": null, "lower_mark_eV": null, "upper_mark_eV": -1.4}, "Ag 4d": {"electrons_per_atom": 9.9, "centre_eV": -2.22, "lower_mark_eV": -3.7, "upper_mark_eV": -0.9}, "Cl 3p": {"electrons_per_atom": 5.6, "centre_eV": -2.29, "lower_mark_eV": -4.1, "upper_mark_eV": -0.8}}, "shares_within_0.3_eV_of_the_valence_band_top_percent": {"Cl 3p": 58, "Tl 6s": 30, "Ag 4d": 8, "Tl 6p": 2, "the rest": 2}, "shares_within_0.3_eV_of_the_conduction_band_bottom_percent": {"Tl 6p": 37, "Cl 3p": 11, "Tl 6s": 1, "the rest": 51}, "shares_of_the_highest_filled_state_percent": {"Cl 3p": 63, "Tl 6s": 28, "Ag 4d": 6, "Tl 6p": 2, "the rest": 1}, "shares_of_the_lowest_empty_state_percent": {"Tl 6p": 34, "Cl 3p": 11, "Tl 6s": 1, "the rest": 54}}, "ground_state": {"method": "r²SCAN+rVV10", "program": "our DFT code", "energy_above_hull_meV_per_atom": 39, "magnetic_order": "none"}, "notes_on_the_results": {"notes": ["Part of Tl 6p lies far down, among the s bands, which pull its lower mark down to −14.5 eV, and can pull its centre too, which comes out at −4.75 eV, so neither is given as a value.", "The highest energy at which Cs 5p holds most of the states is −7.10 eV, and the next band begins 2.05 eV above that.", "The rest of the states lies in shells that aren't named, such as most elements' outer s, or in no orbital, as between the atoms. At the conduction-band bottom it is so large that the named shells are a poor description. Most metals' empty p shells aren't projected on, so their neighbours' counts and shares take in part of that weight."]}, "run_times": {"this_property": ["Our DFT code, r²SCAN+rVV10 single point with density of states (16 atoms, 108 k-points, 676-point k-mesh for the density of states): 84 s on 16 vCPUs (Intel Xeon)."]}}